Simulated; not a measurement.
{"formula": "La2RhAgAu", "space_group": "P2_1/m", "property": "relaxed structure and formation energy", "method": {"name": "r²SCAN", "program": "dft", "known_error": "On alloys and other crystals with few anions or none in our tests, it missed measured formation enthalpies by 0.05 eV per atom and volumes by 1.5% on average. Its competing phases and elements may have used any of our builds. Put on one zero, their energies agreed within 0.13 meV per atom in nine of ten, but about one magnetic run in fifty ended in another state."}, "notes": ["A learned potential took the relaxation's first steps, and DFT finished it. No distortion of lower symmetry was looked for, except any that an order of spins or orbitals brings, so the crystal may be unstable against one.", "The values with spin–orbit coupling rest on a further run, with no atom moved. All the others leave it out.", "The hull is built from a list of measured and predicted phases of these elements, in the same method. Most of those were relaxed by a learned potential and then loosely by DFT, which in a few left the potential's cell as it was.", "In our tests the cohesive energies of 22 transition metals missed by 0.4 eV per atom on average, and a compound carries its elements' errors in proportion.", "The states at the Fermi level are averaged over about 0.1 eV.", "A label such as La1 counts that element's sites, in the structure's order.", "The formation energy is relative to double hcp La, fcc Rh, fcc Ag and fcc Au.", "Our list of phases has no other structure of this formula, so none was compared."], "structure": {"cell": {"a": 7.708, "b": 4.213, "c": 8.126, "beta": 111.47}, "sites": [["La", "2e", 0.0222, 0.25, 0.2158], ["La", "2e", 0.6386, 0.25, 0.3735], ["Rh", "2e", 0.1081, 0.25, 0.6069], ["Ag", "2e", 0.3562, 0.25, 0.9555], ["Au", "2e", 0.6831, 0.25, 0.8081]], "relaxed_in": "r²SCAN", "before_relaxation": {"source": "a calculated one from the Alexandria database", "space_group": "P2_1/m", "cell": {"a": 7.711, "b": 4.256, "c": 8.127, "beta": 111.06}, "sites": [["La", "2e", 0.0232, 0.25, 0.2141], ["La", "2e", 0.6395, 0.25, 0.3744], ["Rh", "2e", 0.1029, 0.25, 0.6075], ["Ag", "2e", 0.3541, 0.25, 0.9552], ["Au", "2e", 0.6803, 0.25, 0.8032]]}}, "values": {"formation_energy_eV_per_atom": -0.673, "energy_above_hull_meV_per_atom": 33, "cohesive_energy_eV_per_atom": 4.59, "band_gap_eV": 0.0, "states_at_fermi_level_per_eV_per_atom": 0.73, "unenhanced_sommerfeld_coefficient_mJ_per_K2_per_mol_of_atoms": 1.72, "density_g_per_cm3": 9.27, "volume_Å3_per_atom": 24.56, "magnetic_order": "none", "formation_energy_with_spin_orbit_eV_per_atom": -0.676, "band_gap_with_spin_orbit_eV": 0.0, "states_at_fermi_level_with_spin_orbit_per_eV_per_atom": 0.71, "dimensions_of_bonding": 3, "is_polar": false, "nearest_neighbours_Å": {"Rh–Ag": 2.78, "La–Rh": 2.84, "Ag–Au": 2.94}, "neighbours": {"La1": "3 Rh (2 at 2.93 and 1 at 3.00 Å), 3 Au (2 at 3.16 and 1 at 3.39 Å), 2 Ag at 3.45 Å and 5 La (1 at 3.63 and 4 at 4.00 Å) [1 more Ag at 3.88 Å]", "La2": "3 Rh (2 at 2.84 and 1 at 3.42 Å), 3 Au (2 at 3.18 and 1 at 3.42 Å), 3 Ag (1 at 3.30 and 2 at 3.42 Å) and 5 La (1 at 3.63, 2 at 4.00 and 2 at 4.05 Å)", "Rh": "1 Ag at 2.78 Å, 6 La (5 at 2.84 to 3.00 and 1 at 3.42 Å) and 2 Rh at 2.85 Å", "Ag": "1 Rh at 2.78 Å, 3 Au (2 at 2.94 and 1 at 3.16 Å), 2 Ag at 2.95 Å and 5 La (1 at 3.30, 2 at 3.42 and 2 at 3.45 Å)", "Au": "3 Ag (2 at 2.94 and 1 at 3.16 Å) and 6 La at 3.16 to 3.42 Å"}, "lowest_mixture_of_other_formulas": [{"formula": "LaAgAu", "space_group": "P-62m", "share_of_atoms": 0.6, "formation_energy_eV_per_atom": -0.636, "structure_is_from": "our own calculations"}, {"formula": "LaRh", "space_group": "P6_3/mmc", "share_of_atoms": 0.4, "formation_energy_eV_per_atom": -0.812, "structure_is_from": "Alexandria"}], "energy_above_that_mixture_meV_per_atom": 33}, "notes_on_the_results": {"notes": ["No lower state came from starting with parallel or opposed spins."]}, "run_times": {"relaxation_and_ground_state": ["The learned potential PET-MAD, first guess at the structure, which DFT may not use (10 atoms): 11 s on 4 vCPUs (AMD EPYC).", "r²SCAN single point, 3 runs (10 atoms): from 15 s (140 k-points, light settings) to 20 s (48 k-points, spin-polarised) on 4 vCPUs (AMD EPYC), summing to 50 s.", "r²SCAN single point, 9 runs: from 9 s (10 atoms, 140 k-points, spin-polarised, light settings) to 18 s (20 atoms, 70 k-points, spin-polarised, light settings) on 16 vCPUs (AMD EPYC), summing to 2.0 min.", "r²SCAN relaxation (10 atoms, 168 k-points, 7 steps): 21 s on 16 vCPUs (AMD EPYC).", "r²SCAN single point with band energies (10 atoms, 180 k-points, bands at 265 k-points): 23 s on 16 vCPUs (AMD EPYC).", "r²SCAN single point with density of states (10 atoms, 80 k-points, 640-point k-mesh for the density of states): 18 s on 16 vCPUs (AMD EPYC).", "r²SCAN+SOC single point with density of states (10 atoms, 80 k-points, 640-point k-mesh for the density of states): 51 s on 16 vCPUs (AMD EPYC).", "Together these used 66 vCPU-minutes."]}}